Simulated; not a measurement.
{"defect": "interstitial O", "place": "0.2 Å into the monolayer MoS₂ from interface 1, monolayer MoS₂ under amorphous Al₂O₃", "stack": "amorphous Al₂O₃ on monolayer MoS₂", "series": ["interstitial O in a stack of amorphous Al₂O₃ on monolayer MoS₂, by its depth at interface 1, monolayer MoS₂ under amorphous Al₂O₃"], "model": "The clean cell has 210 atoms and is 12.7 × 11.0 Å in the plane. It repeats 6 Å of monolayer MoS₂ and 13 Å of amorphous Al₂O₃, with no vacuum. The periodic stack alternates unstrained monolayer MoS₂ with amorphous Al₂O₃, whose outermost O atoms are 11 Å apart, across van der Waals gaps. The oxide's faces have 2.9 hydroxyl groups per nm². The oxide was melted and quenched alone, between flat walls, on the learned potential NEP89, and then annealed on the learned potential PET-MAD, while a restraint kept the film from polarising along the normal. This one was chosen from 8 that r²SCAN+rVV10 relaxed, by their energies, gaps, built-in fields and odd coordinations. r²SCAN+rVV10 aged it by keeping whichever of 168 local disturbances lowered it, and relaxed its atoms and its period. It is one model of many possible local structures. The disorder of so small a cell leaves a built-in field of about 0.4 V/nm in the film, in HSE06, which shifts its levels with depth.", "method": "Plane-wave PAW DFT in our DFT code, with waves that fade out about a cutoff of 510 eV and end at 561, the one k-point (¼, ¼, ¼) and 0.01 eV of Gaussian smearing. The meta-GGA r²SCAN and the screened hybrid HSE06 each relaxed all the atoms, at a fixed lattice. In this stack r²SCAN has rVV10 and HSE06 has D3(BJ), and the others have no dispersion. In the model that corrects for periodic images, the sheet has its bulk crystal's permittivities over one layer's spacing, and a further 0.6 Å of vacuum, with smoothed edges, parts it from the insulator on each side. That width was fitted to the far atoms' potentials in 58 charged states of such stacks with glasses, and in five with h-BN. The learned potential PET-MAD, which knows no charge, relaxed 78 starts near this site and proposed 27 forms. Rough neutral single points, and then the relaxed states' orbitals, suggested which charges could be stable with the Fermi level between about -0.2 and 2.4 eV on HSE06's scale below. No charge past ±4 was tried, nor past ±2 in a cell that differs from the clean one only by an O atom or an added H. r²SCAN relaxed the likeliest forms, and some that were built by rule, with the charge +1, 0, −1 or −2. In each charge that it held, it also relaxed any new form among the lowest two that another learned potential found from those forms and 32 or more distortions. That search had two rounds, whose starts and forms are counted together, repeats included. The second had more and other distortions, and handed up to twice as many forms to r²SCAN. HSE06 relaxed the lowest of them and further starts, with the charge +1, 0, −1 or −2. Each charge's lowest state was then solved again, in every functional, with a free spin and a search for lower electronic states. A charge counts only if it stays at the defect. Its periodic images are removed by this study's own solution of Komsa and Pasquarello's model, with a Gaussian charge and a fitted dipole between layers of calculated permittivity, lined up at the far atoms. As a check, HSE06 relaxed each state again in a cell of twice the area, without that search. A layer's band edges are calculated apart, in the same functional on a k-mesh, and lined up by the potential at its inner atoms. They are the bulk material's, and lack a thin layer's confinement, though a monolayer's are those of the lone sheet. A crystal's have r²SCAN's shift from spin–orbit coupling, which nothing else has, and a glass's lie in the tails of its bands. No energy has vibrations or temperature.", "known_errors": "Against 10 measured levels of dangling bonds at Si and SiC under SiO₂, HSE06 was 0.58 eV off on average (28% of the gap). That failed our check, as it did no better between like cases than predicting no change. On Si its +1/0 levels were on average 0.31 eV too low (28%), and its 0/−1 levels 0.13 eV too high (12%). On SiC those of a C adatom over a second-layer C, which may not be the measured centre, were 2.01 eV too high (62%). Against 46 measured levels of main-group defects in bulk crystals, placed in the middle of such stacks' channels, HSE06 gave a value for 43, and was 0.13 eV off on average (7% of the gap). That missed our marks, but beat predicting no change between like cases. Against 24 measured levels of transition metals placed likewise, HSE06 was 0.18 eV off on average (13% of the gap). That passed our check. Against 9 measured levels in insulators, which are less surely assigned, HSE06 gave a value for 7, and was 0.54 eV off on average (8% of the insulator's calculated gap), mostly too low. That missed our marks, but beat predicting no change between like cases. Against 36 measured valence offsets at insulators, HSE06 was 0.73 eV off on average (36% of their size), mostly too low. That missed our marks, but beat predicting no change between like cases. HSE06's isotropic hyperfine couplings were a median of 22% from 9 measured ones. That missed our marks, but beat predicting no change between like cases. This stack's HSE06 barrier for holes from MoS₂ into amorphous Al₂O₃, as a mean over its interfaces, is 2.48 eV (75%) under one laboratory's measurement, which was probably on sapphire. A 4×4 k-mesh moved r²SCAN's formation energies of seven defects by up to 0.03 eV (about 1%) in a stack on Si that is 12 Å wide, and a Si vacancy's by 0.18 eV (about 5%) in one of 11 Å. The search for forms had one round unless the method says two, and it can miss a lower one, above all in a glass. After one round, a harder search put some charge over 0.1 eV lower in r²SCAN in 18 of 70 random defects, by 0.55 eV on average (19% of those formation energies) and up to 1.3. After two, a third round did so in 8 of 50 others, by 0.47 eV on average (23% of those formation energies) and up to 1.0. A state with fewer than two unpaired electrons had our DFT code's light search for lower electronic states, and its standard one lowered none of 180 such states. In 139 defects, VASP's r²SCAN levels on the same structures differed by 0.02 eV on average (0.8% of the first layer's HSE06 gap).", "notes": ["In charge 0 the atoms ended in different forms in HSE06 and r²SCAN, so part of their difference is one of structure.", "In HSE06's charge −1 and −2 the stack has rebonded well beyond the defect, and an atom over 5 Å away has moved by over 1 Å. Its energy and levels include that rearrangement.", "In HSE06's charge 0, −1 and −2 the whole sheet has slid along the film, as only so small a cell allows. That is in its energy.", "In HSE06's charge 0, −1 and −2 the atoms that have moved or rebonded reach nearly or right across the cell, so that form may need its own periodic images. ", "At a level outside the gap of monolayer MoS₂, one of the two charges would in time give its carrier to those bands. It stays at the defect here, since this thin cell's gap is wider or its own atoms hold it."], "conventions": "Edges, levels and orbitals count from each functional's own valence edge of monolayer MoS₂, where that layer comes nearest to the defect. A formation energy has the Fermi level there, and exchanges atoms with O₂ molecules. Atoms keep their numbers in the clean stack. The near atoms' places count from the defect's centre, with z across the layers. Each is at its periodic image nearest that, so a bond may cross the cell's edge. An IAO charge is an atom's charge in our DFT code's intrinsic atomic orbitals. A distortion leaves out any shift of the whole sheet against the film.", "band_edges_eV": {"HSE06": {"monolayer MoS₂": {"valence": 0.0, "conduction": 2.12}, "amorphous Al₂O₃": {"valence": -0.54, "conduction": 4.9}}, "HISS": {"monolayer MoS₂": {"valence": 0.0, "conduction": 2.14}, "amorphous Al₂O₃": {"valence": -1.05, "conduction": 5.45}}, "TASK": {"monolayer MoS₂": {"valence": 0.0, "conduction": 1.76}, "amorphous Al₂O₃": {"valence": -0.03, "conduction": 6.09}}, "r²SCAN": {"monolayer MoS₂": {"valence": 0.0, "conduction": 1.73}, "amorphous Al₂O₃": {"valence": -0.01, "conduction": 4.28}}}, "lowest held charges as the Fermi level rises through the gap of monolayer MoS₂": {"HSE06": ["0"], "HISS": ["0"], "TASK": ["0"], "r²SCAN": ["0"]}, "charge_transition_levels": [{"charges": "0/−1", "eV": {"HSE06": 2.13, "r²SCAN": 1.86}, "against monolayer MoS₂": {"over the conduction edge": ["HSE06", "r²SCAN"]}, "in_HSE06": {"both_charges_can_be_the_lowest": true, "mass_weighted_distortion_angstrom_root_u": 9.8, "note": "The two charges differ in their bonds, so the distortion and any relaxation energy include that rebonding, which may have a barrier.", "from the edges of monolayer MoS₂, eV": {"over_valence": 2.13, "under_conduction": -0.01}, "from the edges of amorphous Al₂O₃, eV": {"over_valence": 2.67, "under_conduction": 2.77}, "at the fixed atoms of charge −1": {"vertical_level_eV": 1.72, "relaxation_energy_eV": 0.41}}}, {"charges": "−1/−2", "eV": {"HSE06": 2.23, "r²SCAN": 1.84}, "against monolayer MoS₂": {"over the conduction edge": ["HSE06", "r²SCAN"]}, "in_HSE06": {"both_charges_can_be_the_lowest": true, "mass_weighted_distortion_angstrom_root_u": 1.8, "from the edges of monolayer MoS₂, eV": {"over_valence": 2.23, "under_conduction": -0.11}, "from the edges of amorphous Al₂O₃, eV": {"over_valence": 2.77, "under_conduction": 2.67}, "at the fixed atoms of charge −2": {"vertical_level_eV": 1.98, "relaxation_energy_eV": 0.25}}}], "U = E(q+1) + E(q−1) − 2E(q), in eV, by q": {"−1": {"HSE06": 0.1, "r²SCAN": -0.01}}, "charge_states": [{"charge": "0", "formation_energy_eV": {"HSE06": -0.56, "HISS": -0.4, "r²SCAN": -0.64}, "in_HSE06": {"net_spin_moment_mu_B": 0, "atoms": [{"atom": "O211", "bonds_angstrom": {"S27": 1.469}, "iao_charge": -0.82}], "new_bonds_angstrom": {"S27–O211": 1.47, "Al99–O135": 2.09}, "largest_move_of_a_host_atom_angstrom": {"within 5 Å": 1.68, "beyond": 1.68}, "included_correction_for_periodic_images_eV": -0.02, "near_atoms_angstrom": {"O211": [0.0, 0.0, 0.0], "S27": [-0.01, 0.01, -1.47], "H206": [-1.12, 1.85, 0.7], "Al52": [-0.76, 0.44, 2.53], "O193": [-1.01, 2.02, 1.64], "O167": [-0.55, -1.36, 2.47], "O163": [1.33, 1.01, 2.51], "O127": [-2.51, -0.04, 1.98], "S24": [1.57, -2.73, -1.35], "S13": [-1.61, -2.72, -1.34], "S39": [3.15, 0.01, -1.36], "Mo38": [1.6, -0.92, -2.91], "Mo26": [-1.64, -0.92, -2.89], "Mo6": [-0.01, 1.88, -2.9], "S7": [1.57, 2.77, -1.35], "S15": [-3.21, 0.01, -1.34], "S2": [-1.61, 2.77, -1.36]}}, "higher_forms_without_the_electronic_search": {"r²SCAN": [{"eV_higher": 0.13, "net_spin_moment_mu_B": 0, "new_bonds_angstrom": {"S27–O211": 1.49, "Al49–O129": 2.05, "Al52–O211": 2.21, "Al66–O116": 2.22, "Al99–O135": 2.05}, "broken_bonds_angstrom": {"Al52–O163": 2.89, "Al103–O116": 2.83}}, {"eV_higher": 1.42, "net_spin_moment_mu_B": 0, "new_bonds_angstrom": {"S24–O211": 1.57, "Mo38–O211": 2.14}, "broken_bonds_angstrom": {"S24–Mo38": 3.02}}, {"eV_higher": 1.64, "net_spin_moment_mu_B": 0, "new_bonds_angstrom": {"Al49–O129": 2.04, "Al52–O211": 1.79, "Al91–O211": 1.94, "Al99–O135": 2.07, "O167–O211": 1.52}, "broken_bonds_angstrom": {"Al52–O163": 2.88, "Al52–O167": 2.6, "Al102–O137": 2.59, "Al108–O135": 2.5}}, {"eV_higher": 2.08, "net_spin_moment_mu_B": 0, "new_bonds_angstrom": {"Al88–O211": 1.84, "O127–O211": 1.53}}]}}, {"charge": "−1", "formation_energy_eV": {"HSE06": 1.57, "r²SCAN": 1.22}, "in_HSE06": {"net_spin_moment_mu_B": 1, "atoms": [{"atom": "O211", "bonds_angstrom": {"S27": 1.506, "Al52": 2.024}, "bond_angles_degrees": [152.1], "iao_charge": -0.81}, {"atom": "Mo6", "bonds_angstrom": {"S27": 2.325, "S28": 2.386, "S3": 2.396, "S7": 2.409, "S2": 2.42, "S8": 2.421}, "iao_charge": 0.33, "iao_charge_in_the_clean_stack": 0.4}, {"atom": "Al52", "bonds_angstrom": {"O127": 1.772, "O167": 1.789, "O193": 1.8, "O159": 1.887, "O211": 2.024}, "iao_charge": 1.3, "iao_charge_in_the_clean_stack": 1.33}, {"atom": "O163", "bonds_angstrom": {"Al70": 1.717, "Al97": 1.736}, "bond_angles_degrees": [114.7], "iao_charge": -0.95, "iao_charge_in_the_clean_stack": -0.89}, {"atom": "Al103", "bonds_angstrom": {"O183": 1.764, "O111": 1.819, "O159": 1.825, "O190": 1.849, "O177": 2.185}, "iao_charge": 1.33, "iao_charge_in_the_clean_stack": 1.34}, {"atom": "O116", "bonds_angstrom": {"Al72": 1.831, "Al108": 1.858, "Al61": 1.981, "Al66": 2.117}, "bond_angles_degrees": [82.4, 88.3, 91.2, 95.7, 124.3, 147.1], "iao_charge": -0.88, "iao_charge_in_the_clean_stack": -0.85}], "new_bonds_angstrom": {"S27–O211": 1.51, "Al49–O129": 2.04, "Al52–O211": 2.02, "Al58–O141": 2.14, "Al66–O116": 2.12, "Al99–O135": 2.01, "Al103–O177": 2.18}, "broken_bonds_angstrom": {"Al52–O163": 3.1, "Al103–O116": 2.94}, "largest_move_of_a_host_atom_angstrom": {"within 5 Å": 1.45, "beyond": 1.44}, "hirshfeld_spins": {"Mo6": 0.39, "Mo20": 0.13, "Mo9": 0.12}, "hyperfine_couplings_MHz": [{"atom": "S27", "isotope": "S-33", "isotropic": 95.5, "principal_values": [93.0, 96.3, 97.1]}, {"atom": "O211", "isotope": "O-17", "isotropic": -19.8, "principal_values": [-30.5, -14.9, -13.9]}, {"atom": "Mo6", "isotope": "Mo-95", "isotropic": 6.4, "principal_values": [-19.2, 13.6, 24.8]}, {"atom": "Mo20", "isotope": "Mo-95", "isotropic": 4.9, "principal_values": [-3.3, 4.2, 13.9]}], "localised_orbitals": [{"eV": 1.79, "spin": "up", "filling": 1.0, "share_on_the_near_atoms": 0.35, "largest_shares": {"Mo6": 0.22, "Mo20": 0.12, "Mo9": 0.12, "S27": 0.05}}], "included_correction_for_periodic_images_eV": 0.05, "near_atoms_angstrom": {"O211": [-0.17, -0.12, 0.23], "S27": [-0.2, 0.06, -1.27], "Al52": [-0.96, 0.11, 2.07], "H206": [-0.52, 2.08, 0.83], "O193": [-0.91, 1.87, 1.68], "O167": [-0.63, -1.63, 2.29], "O163": [2.0, 1.02, 2.13], "Mo38": [1.4, -0.8, -2.79], "O127": [-2.67, -0.28, 1.79], "S24": [1.4, -2.62, -1.25], "S39": [2.99, 0.14, -1.25], "Mo6": [-0.19, 1.87, -2.73], "Mo26": [-1.79, -0.79, -2.79], "S13": [-1.8, -2.62, -1.26], "S7": [1.39, 2.91, -1.24], "S15": [-3.4, 0.15, -1.27], "S2": [-1.79, 2.93, -1.25], "Al70": [2.46, -0.18, 3.27], "O159": [-1.12, 0.42, 3.93], "S28": [-0.19, 0.1, -4.34], "Al97": [2.26, 2.65, 2.66], "O177": [1.28, -0.18, 4.64], "Al103": [0.07, 1.63, 4.59], "O183": [-0.96, 2.94, 4.0], "O190": [1.72, 2.44, 4.4], "S8": [1.36, 2.88, -4.29], "S3": [-1.73, 2.88, -4.26], "O111": [0.59, 1.36, 6.31], "Al108": [-1.41, 4.42, 4.86], "O116": [-0.65, 3.8, 6.44], "Al66": [-0.17, 2.14, 7.65], "Al61": [-2.54, 3.74, 7.02], "Al72": [-0.07, 4.89, 7.8]}}, "higher_forms_without_the_electronic_search": {"r²SCAN": [{"eV_higher": 0.04, "net_spin_moment_mu_B": 1, "new_bonds_angstrom": {"S27–O211": 1.5, "Al49–O129": 2.14, "Al99–O135": 2.1}}, {"eV_higher": 0.1, "net_spin_moment_mu_B": 1, "new_bonds_angstrom": {"S24–O211": 1.49}}]}}, {"charge": "−2", "formation_energy_eV": {"HSE06": 3.81, "r²SCAN": 3.06}, "in_HSE06": {"net_spin_moment_mu_B": 0, "atoms": [{"atom": "O211", "bonds_angstrom": {"S27": 1.535, "Al52": 1.916}, "bond_angles_degrees": [150.1], "iao_charge": -0.83}, {"atom": "Al52", "bonds_angstrom": {"O127": 1.779, "O167": 1.803, "O193": 1.811, "O211": 1.916, "O159": 1.927}, "iao_charge": 1.29, "iao_charge_in_the_clean_stack": 1.33}, {"atom": "O163", "bonds_angstrom": {"Al70": 1.712, "Al97": 1.73}, "bond_angles_degrees": [115.6], "iao_charge": -0.95, "iao_charge_in_the_clean_stack": -0.89}, {"atom": "Al103", "bonds_angstrom": {"O183": 1.763, "O159": 1.818, "O111": 1.823, "O190": 1.85, "O177": 2.199}, "iao_charge": 1.33, "iao_charge_in_the_clean_stack": 1.34}, {"atom": "O116", "bonds_angstrom": {"Al72": 1.83, "Al108": 1.86, "Al61": 1.984, "Al66": 2.118}, "bond_angles_degrees": [82.4, 88.2, 91.2, 95.8, 124.4, 147.1], "iao_charge": -0.88, "iao_charge_in_the_clean_stack": -0.85}], "new_bonds_angstrom": {"S27–O211": 1.53, "Al49–O129": 2.04, "Al52–O211": 1.92, "Al58–O141": 2.1, "Al66–O116": 2.12, "Al99–O135": 2.0, "Al103–O177": 2.2}, "broken_bonds_angstrom": {"Al52–O163": 3.08, "Al103–O116": 2.94}, "largest_move_of_a_host_atom_angstrom": {"within 5 Å": 1.53, "beyond": 1.5}, "localised_orbitals": [{"eV": 2.22, "spin": "both", "filling": 1.0, "share_on_the_near_atoms": 0.37, "largest_shares": {"Mo6": 0.15, "Mo20": 0.09, "Mo9": 0.08, "S27": 0.06}}], "included_correction_for_periodic_images_eV": 0.13, "near_atoms_angstrom": {"O211": [-0.14, -0.14, 0.32], "S27": [-0.16, 0.07, -1.2], "Al52": [-0.95, 0.1, 2.04], "H206": [-0.71, 2.08, 0.77], "O193": [-0.95, 1.88, 1.68], "O167": [-0.65, -1.65, 2.33], "O163": [1.98, 1.02, 2.16], "Mo38": [1.38, -0.75, -2.8], "S24": [1.44, -2.6, -1.28], "O127": [-2.67, -0.28, 1.8], "S39": [3.02, 0.15, -1.27], "Mo6": [-0.16, 1.79, -2.75], "Mo26": [-1.69, -0.73, -2.8], "S13": [-1.77, -2.59, -1.29], "S7": [1.4, 2.93, -1.28], "S15": [-3.36, 0.16, -1.29], "S2": [-1.73, 2.94, -1.28], "Al70": [2.46, -0.19, 3.28], "O159": [-1.12, 0.41, 3.93], "Al97": [2.25, 2.65, 2.66], "O177": [1.29, -0.19, 4.66], "Al103": [0.06, 1.63, 4.59], "O183": [-0.96, 2.94, 4.0], "O190": [1.71, 2.45, 4.42], "O111": [0.58, 1.36, 6.32], "Al108": [-1.42, 4.42, 4.86], "O116": [-0.65, 3.81, 6.44], "Al66": [-0.18, 2.14, 7.66], "Al61": [-2.55, 3.74, 7.02], "Al72": [-0.08, 4.89, 7.81]}}, "higher_forms_without_the_electronic_search": {"HSE06": [{"eV_higher": 0.15, "net_spin_moment_mu_B": 0, "new_bonds_angstrom": {"S13–O211": 1.5, "Al49–O129": 2.07, "Al58–O141": 2.1, "Al88–O211": 1.94, "Al99–O135": 2.05}, "broken_bonds_angstrom": {"Al52–O163": 2.86, "Al108–O135": 2.48}}], "r²SCAN": [{"eV_higher": 0.1, "net_spin_moment_mu_B": 0, "new_bonds_angstrom": {"S13–O211": 1.52, "Al49–O129": 2.13, "Al58–O141": 2.1, "Al88–O211": 1.95, "Al99–O135": 2.1}}, {"eV_higher": 0.3, "net_spin_moment_mu_B": 0, "new_bonds_angstrom": {"S24–O211": 1.56, "Al49–O129": 2.14, "Al91–O211": 1.81, "Al99–O135": 2.1}, "broken_bonds_angstrom": {"Al91–O131": 2.6}}, {"eV_higher": 0.38, "net_spin_moment_mu_B": 0, "new_bonds_angstrom": {"S24–O211": 1.64, "Al49–O129": 2.13, "Al58–O141": 2.18, "Al91–O211": 1.78, "Al99–O135": 2.09}, "broken_bonds_angstrom": {"Al91–O131": 2.81, "Al102–O137": 2.59, "Al108–O135": 2.52}}]}}], "to_add_to_HSE06's_formation_energies_eV": {"with O from amorphous Al₂O₃ that is in equilibrium with the element Al": 5.04}, "charges_tried_and_not_held": {"HSE06": {"+1": "a hole lay in the stack's own filled states, wholly or in part"}, "HISS": {"−1": "the charge or a change of bonds went elsewhere in the stack", "−2": "the charge or a change of bonds went elsewhere in the stack"}, "TASK": {"−1": "an electron lay in the stack's own empty states, wholly or in part"}, "r²SCAN": {"+1": "a hole lay in the stack's own filled states, wholly or in part"}}, "agreement_of_the_functionals": {"values_of_U_of_one_sign": "0 of 1", "formation_energies_of_one_sign": "3 of 3"}, "run_times": ["r²SCAN relaxation in our DFT code (210 atoms): 71 s on 16 vCPUs (AMD EPYC).", "search of the defect's forms with the learned potential PET-MAD, 2 runs (211 atoms): 305 to 469 s each on 16 vCPUs (AMD EPYC).", "r²SCAN single point with a search for lower states in our DFT code (210 atoms): 210 s on 16 vCPUs (AMD EPYC).", "r²SCAN rough single points on the proposed forms in our DFT code, 5 runs (211 atoms): 32 to 101 s each on 16 vCPUs (AMD EPYC 9755, Intel Xeon 6975P-C).", "r²SCAN relaxation in our DFT code, 25 runs (210 to 211 atoms): 13 to 28 s each on one H100.", "relaxations with a learned potential, and not DFT, 6 runs (211 atoms): 10 to 23 s each on one shared H100.", "r²SCAN single point with a search for lower states in our DFT code, 3 runs (211 atoms): 15 to 18 s each on one H100.", "HSE06 relaxation in our DFT code (210 atoms): 489 s on 16 vCPUs (AMD EPYC).", "HSE06 single point with a search for lower states in our DFT code (210 atoms): 40 s on one H200.", "HSE06 relaxation in our DFT code, 10 runs (211 to 421 atoms): 18 to 315 s each on one H100.", "HSE06 single point with a search for lower states in our DFT code, 5 runs (211 atoms): 35 to 47 s each on one H100.", "HISS single point with a search for lower states in our DFT code, 3 runs (211 atoms): 56 to 112 s each on one H100.", "HISS single point with a search for lower states in our DFT code (210 atoms): 93 s on one H200.", "TASK single point with a search for lower states in our DFT code, 3 runs (211 atoms): 16 to 18 s each on one H100.", "TASK single point with a search for lower states in our DFT code (210 atoms): 315 s on 16 vCPUs (AMD EPYC).", "HSE06 relaxation in our DFT code (420 atoms): 94 s on one H200."]}